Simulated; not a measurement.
{"formula": "ZnSn2O5", "space_group": "Cmcm", "property": "electronic permittivity and Born charges", "method": {"name": "HSE06 perturbation theory, with the ions held, on the structure from r²SCAN", "program": "dft", "known_error": "In our tests of HSE06 on 19 crystals without moments, the electronic permittivity was typically 2% from the measured one, and at worst 35% too low."}, "notes": ["Those differ slightly, which adds to the error of any difference between the runs, and can by itself fail a check.", "The indices and the reflectance, at normal incidence, hold well below the gap and above the vibrations, and the polarisability is by Clausius and Mossotti's relation. A single permittivity is a mean over directions, and the single index and the reflectance follow from the mean electronic permittivity. The principal indices are listed lowest first, and the birefringence is their spread.", "Tensors have x along a and y in the plane of a and b, and a Born tensor is that of the atom at its site's listed position, with a row for each direction of the field. An element's sites are numbered in the structure's order.", "The structure's stability wasn't tested in HSE06.", "The values leave out spin–orbit coupling.", "The remaining notes are on the crystal's structure and ground state.", "The gap of an oxide of Zn, Cd, In or tetravalent Sn in r²SCAN is often half the real one."], "caution": "Some of these results are doubtful; see the notes after them.", "values": {"electronic_permittivity": 3.63, "refractive_index": 1.91, "principal_refractive_indices": [1.879, 1.914, 1.925], "birefringence": 0.046, "reflectance_below_the_gap": 0.097, "electronic_polarisability_Å3_per_formula_unit": 11.7, "electronic_permittivity_tensor": [[3.53, 0, 0], [0, 3.7, 0], [0, 0, 3.66]], "born_charges_e": [{"site": "Zn", "mean": 2.35, "tensor": [[2.11, 0, 0], [0, 2.3, 0], [0, 0, 2.65]]}, {"site": "Sn", "mean": 4.08, "tensor": [[4.09, 0, 0], [0, 4.19, 0.15], [0, 0.24, 3.97]]}, {"site": "O1", "mean": -2.18, "tensor": [[-2.09, 0, 0], [0, -1.58, 0], [0, 0, -2.87]]}, {"site": "O2", "mean": -1.94, "tensor": [[-1.15, 0, 0], [0, -2.56, -0.01], [0, -0.17, -2.1]]}, {"site": "O3", "mean": -2.23, "tensor": [[-2.95, 0, 0], [0, -1.99, -0.17], [0, -0.15, -1.75]]}]}, "structure": {"cell": {"a": 3.937, "b": 10.326, "c": 10.28}, "sites": [["Zn", "4c", 0, 0.1823, 0.25], ["Sn", "8f", 0, 0.1368, 0.567], ["O", "4c", 0, 0.7752, 0.25], ["O", "8f", 0, 0.0513, 0.1135], ["O", "8f", 0, 0.3076, 0.06]], "relaxed_in": "r²SCAN", "starting_structure": "a calculated one from the Alexandria database"}, "ground_state": {"method": "r²SCAN", "program": "dft", "energy_above_hull_meV_per_atom": 85, "magnetic_order": "none"}, "notes_on_the_results": {"notes": ["The field's k-mesh was a little too coarse. So HSE06's response is corrected by two thirds of the change that r²SCAN shows from that mesh to a converged one, since HSE06's electronic permittivity changed by about that share in our tests. Uncorrected, the mean electronic permittivity is 3.60."]}, "run_times": {"this_property": ["HSE06 single point (16 atoms, 24 k-points): 16 s on 16 vCPUs (AMD EPYC).", "HSE06 DFPT permittivity and Born charges with their ground state (16 atoms, 24 k-points): 9.9 min on 16 vCPUs (AMD EPYC).", "r²SCAN DFPT permittivity and Born charges with their ground state (16 atoms, 24 k-points): 50 s on 16 vCPUs (AMD EPYC).", "r²SCAN DFPT permittivity and Born charges with their ground state (16 atoms, 80 k-points, further k-points of its own for the field's response): 52 s on 16 vCPUs (AMD EPYC).", "Together these used 3.2 vCPU-hours."]}}